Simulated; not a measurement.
{"formula": "HfAu6In", "space_group": "C2/m", "property": "plasma frequency and Fermi velocity", "method": {"name": "r²SCAN", "program": "The DFT code and BoltzTraP2 26.3.1", "known_error": "In our tests on 28 metals, its plasma frequencies missed the measured ones by 13% in the median and were mostly too high, most of all in the magnets Fe and FeSn, at 1.7 and 2.6 times the measured."}, "notes": ["BoltzTraP2 interpolated the bands from 1130 irreducible k-points. The sums over the Fermi surface are at 300 K, without spin–orbit coupling. The plasma frequency is Drude's, unscreened. All electrons are taken to have one mean free path λ, which isn't calculated. Correlations that make electrons heavier are left out."], "structure": {"cell": {"a": 9.261, "b": 4.183, "c": 8.341, "beta": 115.74}, "sites": [["Hf", "2a", 0, 0, 0], ["Au", "4i", 0.2454, 0, 0.366], ["Au", "4i", 0.2545, 0, 0.8822], ["Au", "4i", 0.4971, 0, 0.7518], ["In", "2c", 0, 0, 0.5]], "relaxed_in": "r²SCAN", "starting_structure": "a calculated one from the Alexandria database"}, "values": {"plasma_frequency_eV": 4.1, "rms_fermi_velocity_1e5_m_per_s": 7.59, "resistivity_times_mean_free_path_1e-16_ohm_m2": 23.5, "lowest_plasma_frequency_eV": 3.19, "highest_plasma_frequency_eV": 4.75, "resistivity_times_mean_free_path_along_best_axis_1e-16_ohm_m2": 17.6, "resistivity_times_mean_free_path_along_worst_axis_1e-16_ohm_m2": 37.9}, "ground_state": {"method": "r²SCAN", "program": "dft", "energy_above_hull_meV_per_atom": 30, "magnetic_order": "none"}, "notes_on_the_results": {"notes": ["The plasma frequency is 4.75 eV along b, 4.20 at 6° from [10−1] and 3.19 along [101], with a root mean square of 4.10. On their own k-mesh, these sums have 0.20 states per eV and atom at the Fermi level.", "The resistivity times λ is 17.6 × 10⁻¹⁶ Ω m² along b, 22.4 at 3° from [10−1] and 37.9 at 4° from [101], with a harmonic mean of 23.5."]}, "run_times": {"this_property": ["r²SCAN single point with band energies, 5 runs (8 atoms, 375 k-points): from 13 s (bands at 148 k-points) to 28 s (bands at 1,130 k-points) on 16 vCPUs (AMD EPYC), summing to 99 s.", "BoltzTraP2, band interpolation and Boltzmann transport, 3 runs (8 atoms, 4 bands): from 7 s (148 irreducible k-points) to 10 s (1,130 irreducible k-points) on 4 vCPUs (AMD EPYC), summing to 26 s.", "Together these used 28 vCPU-minutes."]}}